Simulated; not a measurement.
{"series": "On NiCl₂(10-14) with one added NiCl₂ unit, one Ni atom takes one C₂H₅ after another", "what_changes": "their number", "about": "These values are gathered from the members' own records, and the series may have further members that aren't given here. A pair of members is compared in the methods that have both. The methods disagree on it if two put it in opposite orders, each by more than any stated margin, and it's otherwise too close to tell if one is within that margin. Signs are counted likewise. A percentage is null where the mean size is within the margin. Agreement between methods doesn't show that they're right.", "quantities": [{"quantity": "the energy to take up the last ligand from its acid, in eV", "methods_and_checks": ["A model of a step in thermal atomic layer etching. Materials and reagents are varied systematically, so this pair needn't be a known or workable etch. Each value is the energy of its equation's right side less the left, so a large positive one is a very unfavourable step. What isn't in square brackets is a gas. Each gas is the one written molecule, though some would condense or form dimers, as those of Al and Ga do strongly. Plane-wave PAW DFT, with no zero-point terms. Learned potentials proposed the structures, r²SCAN+rVV10 converged them, and any other method is a single point on those. RPBE has no dispersion term, so can put a state that dispersion binds, as it does a large adsorbed molecule, far too high. This sort missed our check against the temperatures at which chlorosilanes and TiCl₄ begin to etch fluoride powders, which tests only an order. Over 17 cases, the energy of an atom's whole removal from one flat face in r²SCAN+rVV10 put 28 of 38 like pairs (74%) in the measured order, where the mark was 75% and chance gives 50%. Those cases rest on seven slabs, and no other ligand or sort of surface was tested. With two or more ligands on the atom, one search alone can miss a far lower form. "], "members": [{"member": "1", "note": "[surface] + C₂H₆ → [Ni with 1 C₂H₅] + HCl. It starts from a rebuilt surface, 0.07 eV below the prepared one in r²SCAN+rVV10, in which the Ni atom has moved 2.9 Å and has 4 Cl as neighbours. With 1 C₂H₅, the Ni atom has moved 3.2 Å from its place in the rebuilt surface. The Ni ion's spin changes, on which methods differ much. RPBE and rev-vdW-DF2 are less sure here.", "r²SCAN+rVV10": 1.29, "HSE06-D3(BJ)": 1.71, "rev-vdW-DF2": 0.41, "ωB97M-V": 1.72}, {"member": "2", "note": "[Ni with 1 C₂H₅] + C₂H₆ → [Ni with 2 C₂H₅] + HCl. It starts from a rebuilt surface, 0.07 eV below the prepared one in r²SCAN+rVV10, in which the Ni atom has moved 2.9 Å and has 4 Cl as neighbours. With 1 C₂H₅, the Ni atom has moved 3.2 Å from its place in the rebuilt surface. With 2 C₂H₅, the Ni atom has moved 2.0 Å from its place in the rebuilt surface. rev-vdW-DF2 is less sure here.", "r²SCAN+rVV10": 1.68, "HSE06-D3(BJ)": 1.85, "rev-vdW-DF2": 1.47, "RPBE": 1.61}]}, {"quantity": "the energy for the atom to leave with its ligands, in eV", "methods_and_checks": ["A model of a step in thermal atomic layer etching. Materials and reagents are varied systematically, so this pair needn't be a known or workable etch. Each value is the energy of its equation's right side less the left, so a large positive one is a very unfavourable step. What isn't in square brackets is a gas. Each gas is the one written molecule, though some would condense or form dimers, as those of Al and Ga do strongly. Plane-wave PAW DFT, with no zero-point terms. Learned potentials proposed the structures, r²SCAN+rVV10 converged them, and any other method is a single point on those. RPBE has no dispersion term, so can put a state that dispersion binds, as it does a large adsorbed molecule, far too high. This sort missed our check against the temperatures at which chlorosilanes and TiCl₄ begin to etch fluoride powders, which tests only an order. Over 17 cases, the energy of an atom's whole removal from one flat face in r²SCAN+rVV10 put 28 of 38 like pairs (74%) in the measured order, where the mark was 75% and chance gives 50%. Those cases rest on seven slabs, and no other ligand or sort of surface was tested. With two or more ligands on the atom, one search alone can miss a far lower form. "], "members": [{"member": "1", "note": "[Ni with 1 C₂H₅] → [vacancy] + NiCl(C₂H₅). It starts from a rebuilt surface, 0.07 eV below the prepared one in r²SCAN+rVV10, in which the Ni atom has moved 2.9 Å and has 4 Cl as neighbours. With 1 C₂H₅, the Ni atom has moved 3.2 Å from its place in the rebuilt surface. In r²SCAN+rVV10 another spin of NiCl(C₂H₅) lies within 0.3 eV, which the other methods didn't calculate and may prefer. rev-vdW-DF2 is less sure here.", "r²SCAN+rVV10": 1.88, "HSE06-D3(BJ)": 1.63, "rev-vdW-DF2": 1.69, "RPBE": 0.75, "ωB97M-V": 1.65}, {"member": "2", "note": "[Ni with 2 C₂H₅] → [vacancy] + Ni(C₂H₅)₂. It starts from a rebuilt surface, 0.07 eV below the prepared one in r²SCAN+rVV10, in which the Ni atom has moved 2.9 Å and has 4 Cl as neighbours. With 2 C₂H₅, the Ni atom has moved 2.0 Å from its place in the rebuilt surface. rev-vdW-DF2 is less sure here.", "r²SCAN+rVV10": 1.56, "HSE06-D3(BJ)": 1.27, "rev-vdW-DF2": 1.53, "RPBE": 0.6}], "agreement": {"margin": 0.03, "all methods but RPBE": {"on_each_member's_sign": {"agree": 2, "disagree": 0}, "on_each_pair's_order": {"agree": 1, "disagree": 0}}, "all methods": {"on_each_member's_sign": {"agree": 2, "disagree": 0}, "on_each_pair's_order": {"agree": 1, "disagree": 0}}, "HSE06-D3(BJ) against r²SCAN+rVV10": {"on_each_member's_sign": {"agree": 2, "disagree": 0}, "on_each_pair's_order": {"agree": 1, "disagree": 0}, "mean_difference": -0.27, "mean_absolute_difference_as_percent_of_the_mean_size": 15.7, "mean_absolute_difference_in_changes_between_members_as_percent_of_their_mean_size": 12.5}, "rev-vdW-DF2 against r²SCAN+rVV10": {"on_each_member's_sign": {"agree": 2, "disagree": 0}, "on_each_pair's_order": {"agree": 1, "disagree": 0}, "mean_difference": -0.11, "mean_absolute_difference_as_percent_of_the_mean_size": 6.4, "mean_absolute_difference_in_changes_between_members_as_percent_of_their_mean_size": 50.0}, "RPBE against r²SCAN+rVV10": {"on_each_member's_sign": {"agree": 2, "disagree": 0}, "on_each_pair's_order": {"agree": 1, "disagree": 0}, "mean_difference": -1.04, "mean_absolute_difference_as_percent_of_the_mean_size": 60.8, "mean_absolute_difference_in_changes_between_members_as_percent_of_their_mean_size": 53.1}}}, {"quantity": "the energy of the whole removal from this site, in eV", "methods_and_checks": ["A model of a step in thermal atomic layer etching. Materials and reagents are varied systematically, so this pair needn't be a known or workable etch. Each value is the energy of its equation's right side less the left, so a large positive one is a very unfavourable step. What isn't in square brackets is a gas. Each gas is the one written molecule, though some would condense or form dimers, as those of Al and Ga do strongly. Plane-wave PAW DFT, with no zero-point terms. Learned potentials proposed the structures, r²SCAN+rVV10 converged them, and any other method is a single point on those. RPBE has no dispersion term, so can put a state that dispersion binds, as it does a large adsorbed molecule, far too high. This sort missed our check against the temperatures at which chlorosilanes and TiCl₄ begin to etch fluoride powders, which tests only an order. Over 17 cases, the energy of an atom's whole removal from one flat face in r²SCAN+rVV10 put 28 of 38 like pairs (74%) in the measured order, where the mark was 75% and chance gives 50%. Those cases rest on seven slabs, and no other ligand or sort of surface was tested. With two or more ligands on the atom, one search alone can miss a far lower form. "], "members": [{"member": "1", "note": "[surface] + C₂H₆ → [vacancy] + NiCl(C₂H₅) + HCl. It starts from a rebuilt surface, 0.07 eV below the prepared one in r²SCAN+rVV10, in which the Ni atom has moved 2.9 Å and has 4 Cl as neighbours. In r²SCAN+rVV10 another spin of NiCl(C₂H₅) lies within 0.3 eV, which the other methods didn't calculate and may prefer. The Ni ion's spin changes, on which methods differ much. RPBE and rev-vdW-DF2 are less sure here.", "r²SCAN+rVV10": 3.16, "HSE06-D3(BJ)": 3.34, "rev-vdW-DF2": 2.1, "RPBE": 1.49, "ωB97M-V": 3.38}, {"member": "2", "note": "[surface] + 2 C₂H₆ → [vacancy] + Ni(C₂H₅)₂ + 2 HCl. It starts from a rebuilt surface, 0.07 eV below the prepared one in r²SCAN+rVV10, in which the Ni atom has moved 2.9 Å and has 4 Cl as neighbours. The Ni ion's spin changes, on which methods differ much. RPBE and rev-vdW-DF2 are less sure here.", "r²SCAN+rVV10": 4.52, "HSE06-D3(BJ)": 4.82, "rev-vdW-DF2": 3.41, "RPBE": 2.95, "ωB97M-V": 4.88}], "agreement": {"margin": 0.03, "all methods but RPBE": {"on_each_member's_sign": {"agree": 2, "disagree": 0}, "on_each_pair's_order": {"agree": 1, "disagree": 0}}, "all methods": {"on_each_member's_sign": {"agree": 2, "disagree": 0}, "on_each_pair's_order": {"agree": 1, "disagree": 0}}, "HSE06-D3(BJ) against r²SCAN+rVV10": {"on_each_member's_sign": {"agree": 2, "disagree": 0}, "on_each_pair's_order": {"agree": 1, "disagree": 0}, "mean_difference": 0.24, "mean_absolute_difference_as_percent_of_the_mean_size": 6.3, "mean_absolute_difference_in_changes_between_members_as_percent_of_their_mean_size": 8.8}, "rev-vdW-DF2 against r²SCAN+rVV10": {"on_each_member's_sign": {"agree": 2, "disagree": 0}, "on_each_pair's_order": {"agree": 1, "disagree": 0}, "mean_difference": -1.08, "mean_absolute_difference_as_percent_of_the_mean_size": 28.3, "mean_absolute_difference_in_changes_between_members_as_percent_of_their_mean_size": 3.7}, "ωB97M-V against r²SCAN+rVV10": {"on_each_member's_sign": {"agree": 2, "disagree": 0}, "on_each_pair's_order": {"agree": 1, "disagree": 0}, "mean_difference": 0.29, "mean_absolute_difference_as_percent_of_the_mean_size": 7.6, "mean_absolute_difference_in_changes_between_members_as_percent_of_their_mean_size": 10.3}, "RPBE against r²SCAN+rVV10": {"on_each_member's_sign": {"agree": 2, "disagree": 0}, "on_each_pair's_order": {"agree": 1, "disagree": 0}, "mean_difference": -1.62, "mean_absolute_difference_as_percent_of_the_mean_size": 42.2, "mean_absolute_difference_in_changes_between_members_as_percent_of_their_mean_size": 7.4}}}, {"quantity": "the energy of the whole removal from the bulk crystal, in eV", "methods_and_checks": ["A model of a step in thermal atomic layer etching. Materials and reagents are varied systematically, so this pair needn't be a known or workable etch. Each value is the energy of its equation's right side less the left, so a large positive one is a very unfavourable step. What isn't in square brackets is a gas. Each gas is the one written molecule, though some would condense or form dimers, as those of Al and Ga do strongly. Plane-wave PAW DFT, with no zero-point terms. Learned potentials proposed the structures, r²SCAN+rVV10 converged them, and any other method is a single point on those. RPBE has no dispersion term, so can put a state that dispersion binds, as it does a large adsorbed molecule, far too high. This sort missed our check against the temperatures at which chlorosilanes and TiCl₄ begin to etch fluoride powders, which tests only an order. Over 17 cases, the energy of an atom's whole removal from one flat face in r²SCAN+rVV10 put 28 of 38 like pairs (74%) in the measured order, where the mark was 75% and chance gives 50%. Those cases rest on seven slabs, and no other ligand or sort of surface was tested. With two or more ligands on the atom, one search alone can miss a far lower form. "], "members": [{"member": "1", "note": "[Ni's share of the crystal] + C₂H₆ → NiCl(C₂H₅) + HCl. In r²SCAN+rVV10 another spin of NiCl(C₂H₅) lies within 0.3 eV, which the other methods didn't calculate and may prefer. The Ni ion's spin changes, on which methods differ much.", "r²SCAN+rVV10": 4.23, "HSE06-D3(BJ)": 4.46, "rev-vdW-DF2": 3.1, "RPBE": 2.25, "ωB97M-V": 4.5}, {"member": "2", "note": "[Ni's share of the crystal] + 2 C₂H₆ → Ni(C₂H₅)₂ + 2 HCl. The Ni ion's spin changes, on which methods differ much.", "r²SCAN+rVV10": 5.59, "HSE06-D3(BJ)": 5.94, "rev-vdW-DF2": 4.41, "RPBE": 3.71, "ωB97M-V": 6.01}], "agreement": {"margin": 0.03, "all methods but RPBE": {"on_each_member's_sign": {"agree": 2, "disagree": 0}, "on_each_pair's_order": {"agree": 1, "disagree": 0}}, "all methods": {"on_each_member's_sign": {"agree": 2, "disagree": 0}, "on_each_pair's_order": {"agree": 1, "disagree": 0}}, "HSE06-D3(BJ) against r²SCAN+rVV10": {"on_each_member's_sign": {"agree": 2, "disagree": 0}, "on_each_pair's_order": {"agree": 1, "disagree": 0}, "mean_difference": 0.29, "mean_absolute_difference_as_percent_of_the_mean_size": 5.9, "mean_absolute_difference_in_changes_between_members_as_percent_of_their_mean_size": 8.8}, "rev-vdW-DF2 against r²SCAN+rVV10": {"on_each_member's_sign": {"agree": 2, "disagree": 0}, "on_each_pair's_order": {"agree": 1, "disagree": 0}, "mean_difference": -1.16, "mean_absolute_difference_as_percent_of_the_mean_size": 23.5, "mean_absolute_difference_in_changes_between_members_as_percent_of_their_mean_size": 3.7}, "ωB97M-V against r²SCAN+rVV10": {"on_each_member's_sign": {"agree": 2, "disagree": 0}, "on_each_pair's_order": {"agree": 1, "disagree": 0}, "mean_difference": 0.345, "mean_absolute_difference_as_percent_of_the_mean_size": 7.0, "mean_absolute_difference_in_changes_between_members_as_percent_of_their_mean_size": 11.0}, "RPBE against r²SCAN+rVV10": {"on_each_member's_sign": {"agree": 2, "disagree": 0}, "on_each_pair's_order": {"agree": 1, "disagree": 0}, "mean_difference": -1.93, "mean_absolute_difference_as_percent_of_the_mean_size": 39.3, "mean_absolute_difference_in_changes_between_members_as_percent_of_their_mean_size": 7.4}}}]}